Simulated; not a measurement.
{"formula": "CeO2", "space_group": "Fm-3m", "property": "the electronic and static permittivities, Born charges and optical vibrations at Γ", "method": {"name": "a repeat of the dielectric response, starting from the crystal as relaxed in r²SCAN", "program": "VASP 6.6.1", "run_in": "r²SCAN", "the_first_calculation_was_run_in": "r²SCAN", "as_run": ["VASP calculated the response to a field from finite fields, and the vibrations at Γ from displacements in r²SCAN, for the crystal as our DFT code relaxed it."], "by_quantity": ["birefringence: r²SCAN, of the electrons alone, at long wavelengths; in size", "refractive index: r²SCAN, of the electrons alone, at long wavelengths"], "the_first_calculation_in_general": "Perturbation theory gives the electronic permittivity and, except in most magnets, the Born charges. Where it can't take the ground state's functional, another stands in. Harmonic vibrations give the ions' part. Against measurements, r²SCAN's electronic permittivity was typically 5% off (HSE06's 2%), at worst 31% high or 66% low, and the top frequency 3%. Across 120 crystals, r²SCAN's static permittivity was typically 4% off below 20, and 21% above. Our DFT code gives the electrons' response and force constants. A repeat uses VASP. Our own scripts take slopes where runs give only forces or Berry phases, impose symmetry and sum rules, find the modes, and apply Gonze and Lee's formulas.", "caveats": ["VASP's response to a field is on a fixed k-mesh, and unlike our DFT code's has no test of its own error."]}, "notes": ["VASP calculated the response to a field from finite fields, and the vibrations at Γ from displacements in r²SCAN, for the crystal as our DFT code relaxed it.", "VASP's response to a field is on a fixed k-mesh, and unlike our DFT code's has no test of its own error. We set its finite fields up to 2.5 times as strong as those from which VASP warns of tunnelling."], "values": {"electronic_permittivity": 7.02, "static_permittivity": 28.1, "refractive_index": 2.649, "birefringence": 0, "lowest_optical_vibration_at_Γ_in_cm⁻¹": 270, "highest_vibration_at_Γ_without_the_longitudinal_shift_in_cm⁻¹": 435, "highest_vibration_at_Γ_with_the_longitudinal_shift_in_cm⁻¹": 541}, "structure": {"cell": {"a": 5.438}, "sites": [["Ce", "4a", 0, 0, 0], ["O", "8c", 0.25, 0.25, 0.25]], "relaxed_in": "r²SCAN", "starting_structure": "a measured one from the Crystallography Open Database"}, "notes_on_the_results": {"notes": ["Electronic permittivity ε∞, with the ions held: 7.02. Well below the gap and above the vibrations, the mean gives a refractive index of 2.649.", "Born charges in e, as means over directions: Ce +5.73, O −2.87.", "Static permittivity, with the ions free and the cell held: 28.1. The ions' part comes from the vibration at 270 cm⁻¹, whose kinetic energy is 81% O and 19% Ce.", "Optical vibrations at Γ, without the longitudinal shift, in cm⁻¹: 270* (×3), 435 (×3). Those marked * are infrared-active. The lowest one's kinetic energy is 81% O and 19% Ce, and the highest one's 100% O. With the field that a long polar wave brings, the highest frequency in any direction is 541 cm⁻¹, and that vibration's kinetic energy is 81% O and 19% Ce."]}, "run_times": {"this_calculation": ["VASP, r²SCAN finite-field permittivity and Born charges with their ground state (3 atoms, 7×7×7 k-mesh): 21 min on 16 vCPUs (AMD EPYC).", "VASP, r²SCAN forces in one displaced cell for Γ phonons, 2 runs (3 atoms, 7×7×7 k-mesh): 39 to 50 s each on 16 vCPUs (AMD EPYC).", "Together these used 6.1 vCPU-hours."]}}